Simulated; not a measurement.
{"material": "amorphous SiO₂/largely crystalline HfO₂ with an oxide layer of 50% Dy and 50% Pa", "family": "dipole layers between amorphous silica and largely crystalline hafnia", "design": {"dopant": "Dy", "codopant": "Pa", "share": 50}, "added_cations_1e14_per_cm2": {"Dy": 3.63, "Pa": 3.63}, "method": "Learned potentials made this structure. NEP89 quenched the two films, and PET-MAD relaxed them, and then, with every mass set to 25 u, melted the middle of the stack at 5000 K, held it at 3200 K for 4.5 ps, cooled it to 1400 K in 9 ps and then to 100 K, and relaxed it. r²SCAN in our DFT code at 500 eV (PAW, Γ point, dipole correction) then relaxed it for up to 12 steps, towards 0.12 eV/Å. Atoms tagged 0 stayed where the potentials put them, and those tagged 2 moved as one body. The undoped stacks' and crystalline oxides' values were calculated beforehand in our DFT code, with the same PAW files. A threshold shift is the vacuum step of a blank, which is the same stack with a layer of HfO₂, less this stack's. The learned potential is poor for open 4f shells, so it melted Y in place of Dy, and only the DFT relaxation tells the two apart. There Dy is trivalent, with its 4f electrons held in the core, so their levels are left out of the gap.", "check_against_measurements": "This method missed its check: for six elements, differences between mean shifts were 0.32 V off, where 0.25 was allowed and predicting no change gives 0.44. That supports a large change's direction, and not its size. The other quantities are unchecked. Measured with Dy alone, in other stacks: about −0.25 V from a 1 nm cap, of which an unknown share reached the interface (Van Elshocht et al., Journal of Vacuum Science and Technology B 27, 209, 2009). No measured shift was compared for Pa.", "limits": "There is no silicon channel, gate metal or fixed charge, and the layer was put at the interface by hand. The potentials have no explicit long-range electrostatics. PET-MAD's energies favour large dipoles more than r²SCAN's do, so it probably exaggerates differences between layers. The slab's free faces can set its gap. The melt's height is fixed by an assumed volume for each oxide, which the added thickness mostly repeats.", "note": "This is one small glass. Its step scatters from glass to glass by 0.6 to 1.2 V, depending on the layer, so only the mean of many is a prediction. A state's shares are as our DFT code divides it among the atoms, and another division would give other shares.", "caution": "Some of these results are doubtful; see the notes after them.", "zero_of_the_shifts": "The blank only adds HfO₂ to HfO₂, which should shift nothing, yet its vacuum step lies 0.26 ± 0.05 V from that of the stack with no layer, for an unknown cause. So the zero of these shifts is unsure by about that much, and those from the blank were mostly more negative than the measured ones. This layer's mean shift is negative from the blank and positive from the stack with no layer, so the calculation doesn't show which way it moves a threshold.", "threshold_shift_of_all_cells_V": {"mean": -0.192, "standard_error": 0.068, "cells": 128, "mean_from_the_stack_with_no_layer": 0.073}, "r2SCAN": {"vacuum_step_hafnia_less_silica_eV": -1.064, "slab_gap_eV": 2.679, "highest_filled_state_shares": {"O": 0.95, "Si": 0.0, "Hf": 0.05, "Dy": 0.0, "Pa": 0.0}, "lowest_empty_state_shares": {"O": 0.1, "Si": 0.0, "Hf": 0.0, "Dy": 0.0, "Pa": 0.89}, "threshold_shift_V": -0.58, "largest_force_left_eV_per_angstrom": 0.256, "dopants": {"Dy": {"effective_coordination_number": 5.29, "oxygen_bond_angstrom": 2.27, "share_of_its_oxygens_on_Si": 0.45, "share_of_its_oxygens_on_Hf": 0.55}, "Pa": {"effective_coordination_number": 5.18, "oxygen_bond_angstrom": 2.172, "share_of_its_oxygens_on_Si": 0.27, "share_of_its_oxygens_on_Hf": 0.64}}, "Si_O_Si_bridges": 43, "oxygens_on_one_Si": 11, "O_O_bonds": 0}, "structure_from_the_learned_potentials": {"cell_angstrom": [10.5, 10.5, 30.0], "elements": "O O O O O O Si Si Si O O O Si O Si Si Si Si O O O O O Si O O O Si O O Si O O O Si O O O Si O O Si O O O O O Si Si O Si O O O O O Si O O Si O Si O Si Si Si O O Si O O O O Hf Hf O Hf Hf O O Hf O O O Hf O O O O O O O Hf O Hf O O O O O Hf Hf O O O Hf Hf Hf O Hf O Hf O O O Hf O Hf O O O O O Hf O O O O O Hf O O Hf O Hf O O O Hf O O Hf Hf O O O Dy O Pa O O Dy Pa O O O O O Dy O O O Dy Pa O Pa O O", "tags": "110011000000110100011000011101011011011011000001000010111000010101010111122221121222212121222121212221222112111121121212212111122212111111112212111111111111111111111111", "positions_angstrom": [[0.951, 4.641, 10.929], [3.438, 5.41, 10.954], [2.245, 6.961, 6.197], [9.739, 0.756, 5.41], [5.467, 2.927, 18.98], [5.879, 10.447, 10.837], [4.377, 3.445, 6.978], [8.325, 4.834, 6.758], [2.793, 5.748, 7.125], [3.972, 4.904, 6.346], [1.731, 2.239, 9.048], [9.006, 8.667, 5.738], [6.931, 0.557, 11.891], [4.377, 6.945, 13.284], [6.05, 4.673, 8.986], [1.168, 9.664, 11.609], [5.438, 9.182, 6.814], [8.047, 7.608, 6.535], [8.058, 1.578, 7.181], [3.674, 0.598, 9.69], [4.147, 7.877, 10.755], [2.16, 9.079, 7.947], [0.265, 2.458, 6.987], [9.608, 6.411, 8.769], [4.755, 3.789, 8.538], [6.846, 4.015, 10.213], [0.147, 9.746, 15.81], [9.07, 9.827, 13.358], [3.973, 8.956, 6.139], [7.688, 1.822, 11.242], [6.451, 1.424, 7.059], [1.687, 0.698, 11.381], [2.22, 4.351, 13.197], [10.213, 9.863, 7.617], [10.023, 5.211, 11.503], [3.007, 2.864, 11.158], [1.187, 9.284, 5.54], [5.592, 6.106, 9.543], [2.494, 3.138, 14.409], [9.506, 5.06, 7.871], [9.384, 6.13, 10.322], [2.399, 4.316, 11.543], [5.422, 9.258, 8.458], [1.712, 4.614, 7.597], [3.032, 2.526, 6.864], [6.487, 8.022, 6.408], [5.645, 2.652, 6.346], [4.071, 6.503, 9.904], [9.346, 2.083, 6.321], [3.34, 6.514, 8.438], [2.411, 8.58, 6.412], [6.914, 4.845, 7.605], [7.953, 9.836, 12.174], [8.411, 7.38, 8.144], [0.608, 9.313, 10.126], [9.254, 0.892, 13.918], [2.528, 1.576, 10.295], [0.404, 7.352, 8.541], [8.251, 6.157, 5.822], [1.647, 2.975, 7.619], [6.047, 0.08, 6.255], [3.854, 8.2, 12.35], [5.942, 1.275, 8.592], [7.572, 3.411, 11.513], [10.173, 9.781, 5.996], [5.192, 0.094, 9.4], [8.738, 3.546, 5.837], [6.404, 1.116, 13.326], [0.667, 8.96, 8.561], [9.094, 3.892, 11.644], [2.31, 8.711, 12.245], [6.868, 3.76, 12.959], [3.735, 9.5, 15.762], [2.032, 4.49, 23.058], [9.029, 4.484, 23.064], [0.28, 0.348, 22.766], [0.285, 7.073, 24.159], [5.132, 10.02, 17.229], [9.047, 1.455, 16.401], [7.283, 5.599, 22.779], [0.35, 8.355, 20.393], [7.283, 0.35, 22.773], [5.534, 5.929, 24.59], [0.264, 3.07, 22.575], [3.781, 1.82, 24.159], [8.98, 4.122, 20.933], [2.03, 0.68, 24.576], [5.826, 8.106, 16.609], [5.529, 3.118, 24.543], [2.02, 9.59, 20.895], [2.04, 8.373, 24.522], [3.799, 8.322, 22.57], [0.276, 1.821, 24.158], [0.328, 1.352, 19.893], [3.79, 7.075, 24.158], [0.824, 9.107, 18.563], [9.036, 8.37, 24.536], [4.703, 9.412, 13.052], [2.036, 5.933, 24.582], [2.024, 3.12, 24.525], [5.535, 9.735, 23.054], [7.333, 10.288, 20.263], [9.032, 0.675, 24.584], [3.785, 0.35, 22.764], [5.54, 8.371, 24.534], [7.132, 3.562, 20.192], [6.213, 6.569, 17.859], [5.535, 4.484, 23.066], [2.289, 7.132, 20.338], [0.169, 3.169, 20.447], [3.198, 4.12, 18.548], [1.901, 0.39, 19.15], [5.527, 0.675, 24.581], [4.181, 2.97, 13.698], [8.947, 4.42, 15.857], [7.279, 1.821, 24.166], [7.681, 1.669, 20.096], [9.031, 9.734, 23.056], [3.231, 3.961, 15.663], [9.038, 5.928, 24.588], [3.789, 3.071, 22.577], [0.399, 6.264, 16.901], [3.787, 5.597, 22.774], [4.573, 3.338, 17.213], [6.546, 10.434, 15.672], [6.175, 3.116, 15.598], [0.854, 3.247, 14.987], [9.023, 3.118, 24.541], [7.277, 3.068, 22.58], [2.033, 9.739, 23.05], [4.511, 1.381, 16.704], [0.282, 5.596, 22.773], [3.934, 8.421, 20.336], [1.944, 4.179, 20.853], [3.841, 3.317, 20.351], [9.094, 9.45, 20.803], [6.562, 6.106, 14.508], [3.223, 1.553, 20.044], [0.559, 1.252, 15.715], [5.514, 9.703, 20.93], [0.279, 8.321, 22.573], [7.288, 7.075, 24.165], [9.157, 5.362, 17.578], [7.289, 8.319, 22.575], [2.893, 7.028, 17.596], [5.202, 7.2, 19.438], [0.426, 5.432, 14.751], [7.464, 4.933, 18.688], [5.185, 4.794, 14.195], [10.331, 6.647, 19.544], [5.496, 4.358, 21.017], [6.098, 8.266, 14.423], [1.682, 5.756, 18.782], [2.317, 1.459, 14.455], [8.177, 7.149, 17.373], [10.136, 5.966, 12.882], [6.969, 9.893, 18.371], [10.496, 9.502, 12.7], [4.45, 0.743, 14.391], [5.297, 5.198, 16.767], [8.41, 8.822, 14.461], [0.076, 4.137, 18.639], [8.41, 9.401, 16.619], [1.85, 8.417, 16.401], [3.683, 9.61, 18.681], [7.885, 2.309, 14.876], [1.613, 1.106, 17.296], [1.75, 7.256, 14.848]]}, "structure_after_r2SCAN": {"cell_angstrom": [10.5, 10.5, 30.0], "elements": "O O O O O O Si Si Si O O O Si O Si Si Si Si O O O O O Si O O O Si O O Si O O O Si O O O Si O O Si O O O O O Si Si O Si O O O O O Si O O Si O Si O Si Si Si O O Si O O O O Hf Hf O Hf Hf O O Hf O O O Hf O O O O O O O Hf O Hf O O O O O Hf Hf O O O Hf Hf Hf O Hf O Hf O O O Hf O Hf O O O O O Hf O O O O O Hf O O Hf O Hf O O O Hf O O Hf Hf O O O Dy O Pa O O Dy Pa O O O O O Dy O O O Dy Pa O Pa O O", "tags": "110011000000110100011000011101011011011011000001000010111000010101010111122221121222212121222121212221222112111121121212212111122212111111112212111111111111111111111111", "positions_angstrom": [[1.032, 4.736, 10.826], [3.547, 5.438, 10.908], [2.245, 6.961, 6.197], [9.739, 0.756, 5.41], [5.714, 3.174, 18.796], [5.926, 10.407, 10.783], [4.377, 3.445, 6.978], [8.325, 4.834, 6.758], [2.793, 5.748, 7.125], [3.972, 4.904, 6.346], [1.731, 2.239, 9.048], [9.006, 8.667, 5.738], [6.983, 0.537, 11.794], [4.452, 7.009, 13.189], [6.05, 4.673, 8.986], [1.198, 9.685, 11.554], [5.438, 9.182, 6.814], [8.047, 7.608, 6.535], [8.058, 1.578, 7.181], [3.688, 0.609, 9.706], [4.209, 7.926, 10.68], [2.16, 9.079, 7.947], [0.265, 2.458, 6.987], [9.608, 6.411, 8.769], [4.755, 3.789, 8.538], [6.851, 3.992, 10.199], [0.263, 9.958, 15.69], [9.144, 9.872, 13.298], [3.973, 8.956, 6.139], [7.774, 1.775, 11.143], [6.451, 1.424, 7.059], [1.719, 0.719, 11.38], [2.301, 4.514, 13.1], [10.213, 9.863, 7.617], [10.081, 5.2, 11.443], [3.028, 2.905, 11.124], [1.187, 9.284, 5.54], [5.647, 6.131, 9.51], [2.63, 3.369, 14.32], [9.506, 5.06, 7.871], [9.38, 6.153, 10.323], [2.462, 4.387, 11.468], [5.422, 9.258, 8.458], [1.712, 4.614, 7.597], [3.032, 2.526, 6.864], [6.487, 8.022, 6.408], [5.645, 2.652, 6.346], [4.13, 6.542, 9.857], [9.346, 2.083, 6.321], [3.34, 6.514, 8.438], [2.411, 8.58, 6.412], [6.914, 4.845, 7.605], [7.971, 9.795, 12.151], [8.411, 7.38, 8.144], [0.583, 9.367, 10.1], [9.32, 0.944, 13.791], [2.545, 1.604, 10.289], [0.404, 7.352, 8.541], [8.251, 6.157, 5.822], [1.647, 2.975, 7.619], [6.047, 0.08, 6.255], [3.885, 8.248, 12.264], [5.942, 1.275, 8.592], [7.687, 3.37, 11.425], [10.173, 9.781, 5.996], [5.19, 0.092, 9.381], [8.738, 3.546, 5.837], [6.414, 1.094, 13.21], [0.667, 8.96, 8.561], [9.218, 3.829, 11.466], [2.333, 8.698, 12.12], [7.032, 3.725, 12.891], [4.012, 9.712, 15.616], [2.275, 4.832, 22.843], [9.272, 4.826, 22.849], [0.523, 0.691, 22.552], [0.528, 7.416, 23.945], [5.33, 10.336, 17.075], [9.279, 1.857, 16.254], [7.526, 5.942, 22.564], [0.575, 8.634, 20.224], [7.526, 0.692, 22.558], [5.778, 6.272, 24.376], [0.508, 3.413, 22.36], [4.024, 2.163, 23.944], [9.233, 4.442, 20.688], [2.273, 1.023, 24.362], [6.227, 8.484, 16.375], [5.772, 3.46, 24.329], [2.248, 9.927, 20.688], [2.283, 8.716, 24.308], [4.042, 8.665, 22.356], [0.52, 2.164, 23.944], [0.533, 1.688, 19.646], [4.033, 7.418, 23.944], [1.052, 9.366, 18.391], [9.279, 8.713, 24.322], [4.694, 9.488, 12.94], [2.279, 6.276, 24.368], [2.267, 3.463, 24.31], [5.779, 10.078, 22.84], [7.571, 10.589, 20.1], [9.275, 1.018, 24.369], [4.028, 0.692, 22.55], [5.783, 8.714, 24.319], [7.369, 3.861, 20.009], [6.438, 6.874, 17.674], [5.778, 4.827, 22.852], [2.532, 7.465, 20.183], [0.434, 3.499, 20.241], [3.526, 4.473, 18.376], [2.096, 0.691, 18.969], [5.77, 1.018, 24.367], [4.306, 3.168, 13.577], [9.29, 5.075, 15.94], [7.522, 2.164, 23.951], [7.908, 1.967, 19.92], [9.274, 10.077, 22.842], [3.456, 4.193, 15.528], [9.281, 6.27, 24.373], [4.032, 3.414, 22.363], [0.734, 6.752, 16.898], [4.03, 5.94, 22.559], [4.852, 3.62, 17.029], [6.944, 10.984, 15.656], [6.365, 3.418, 15.498], [1.058, 3.51, 15.014], [9.266, 3.461, 24.327], [7.52, 3.411, 22.366], [2.277, 10.082, 22.836], [4.686, 1.647, 16.471], [0.525, 5.939, 22.558], [4.178, 8.758, 20.147], [2.213, 4.536, 20.633], [4.093, 3.611, 20.16], [9.347, 9.758, 20.591], [6.775, 6.296, 14.165], [3.422, 1.874, 19.813], [0.666, 1.5, 15.574], [5.735, 10.033, 20.732], [0.522, 8.663, 22.359], [7.531, 7.418, 23.951], [9.463, 5.834, 17.68], [7.532, 8.662, 22.361], [3.192, 7.362, 17.444], [5.427, 7.527, 19.224], [0.545, 5.681, 14.752], [7.637, 5.278, 18.521], [5.374, 4.967, 14.032], [10.582, 6.901, 19.433], [5.738, 4.681, 20.802], [6.252, 8.391, 14.187], [2.043, 6.075, 18.637], [2.375, 1.696, 14.233], [8.409, 7.57, 17.444], [10.164, 5.906, 12.842], [7.143, 10.211, 18.229], [10.544, 9.492, 12.65], [4.398, 0.886, 14.19], [5.511, 5.542, 16.524], [8.488, 8.92, 14.436], [0.458, 4.487, 18.47], [8.593, 9.591, 16.558], [1.995, 8.696, 16.291], [3.926, 9.955, 18.496], [7.849, 2.225, 14.771], [1.848, 1.217, 17.049], [1.838, 7.581, 14.707]]}, "notes_on_the_results": {"known_limit": "Where our DFT code holds a lanthanide's 4f shell in the core, it uses pslibrary's PAW files with an added f projector. That projector was set by agreement with VASP, so a repeat in VASP isn't wholly independent. "}, "run_times": ["melt and quench of 2 cells with the learned potential PET-MAD, 64 runs (168 atoms): 2,068 to 5,717 s each on 4 vCPUs (AMD EPYC, Intel Xeon).", "r²SCAN relaxation in our DFT code, 128 runs (168 atoms): 324 to 1,745 s each on 16 vCPUs (AMD EPYC, Intel Xeon).", "HSE06 single point in our DFT code, 4 runs (168 atoms): 558 to 1,203 s each on 16 vCPUs (AMD EPYC, Intel Xeon)."]}